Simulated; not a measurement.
{"material": "amorphous Hf₀.₉Si₀.₁O₂ on Si₃Ge", "family": "amorphous insulators on silicon, germanium and other cubic channels", "design": {"channel": "Si3Ge", "host": "Hf", "guest": "Si", "share": 0.1, "nitrogen": 0}, "what": "one periodic stack of amorphous Hf₀.₉Si₀.₁O₂ and Si₃Ge(001), with two interfaces", "formula": "Hf34Ge24O92Si68", "method": "A stack is periodic, with two abrupt interfaces on Si₃Ge(001), and has no native oxide, interlayer, hydrogen or fixed charge. The insulator has just enough extra anions to take the electrons of the faces' cut bonds. The channel is an unstrained, ordered cell of eight atoms, and not a random alloy. The insulator was melted and quenched between the faces by the learned potential PET-MAD, with every mass set to 25 u, under restraints that keep the channel whole, its back bonds free of anions, the anions apart and the film unpolarised. Then r²SCAN relaxed it for up to about eight steps at one k-point, with the channel's inner planes held, and lined up the two sides by the potentials at their atoms. The insulator's edges are medians over 6 cells of the glass alone, which PET-MAD quenched and r²SCAN relaxed. They are from PBE0 with 1/ε∞ of exact exchange, in one snapshot of PET-MAD's zero-point and 300 K vibrations. The channel's edges are HSE06's at r²SCAN's lattice, with the valence edge raised as spin–orbit coupling raises r²SCAN's. The code is our DFT code, but for the channel's lattice and spin–orbit shift and the glass's ε∞, which are VASP's.", "check_against_measurements": {"summary": "This method failed its check, against internal photoemission from one group on 12 channels and photoemission from seven groups on silicon. Between channels, a change in the insulator's conduction edge over the channel's valence edge was 0.68 eV off (root mean square), where 0.5 was allowed and predicting no change gives 0.70. A change of insulator was 0.69 eV off for electrons, against 0.64, and 0.87 for holes, against 0.92. Without silica, both were about twice as far off as predicting no change. Against internal photoemission, the conduction edges of insulators other than silica lay 0.5 eV too low on silicon, on average, and 0.5 eV too high on germanium. Barriers for holes were 0.7 eV too high on average, and Al₂O₃'s and HfO₂'s on silicon 0.9 to 2.3 eV too high. Nine of the alloy channels weren't compared, SiGe among them. The channel's gap, which the barrier for electrons subtracts, is unchecked, as are the density, the permittivity and the bonds.", "properties": {}}, "caveats": ["The potential feels no long-range field, and it sets where the ions near the interface end up, and so the interface's dipole. Melting eight pairs again in r²SCAN moved their mean barriers by up to 0.7 eV, and the standard errors leave that out.", "A stack has a gap if r²SCAN gives it over 0.3 eV at its one k-point. The others are averaged in, and the mean is unsound if they are the majority.", "By our own rule, a cell is partly crystallised if its cations' strongest Bragg peak is over half a perfect crystal's. Glassy ones have 0.15 to 0.4 of it, and some lie between.", "The hybrid's gaps of these glasses can miss those of real films by about 2 eV either way. Silica's is 9.9 eV against a measured 8.9 (Afanas'ev and Stesmans, 2000)."], "against_photoemission": "This very pair wasn't compared. In the check's Hf₀.₉Si₀.₁O₂ on Si, the insulator's conduction edge over the channel's valence edge is 0.25 eV below one group's measured value, and the barrier for holes is 0.63 eV above one group's measured value. This design may miss by another amount.", "this_stack": {"electron_barrier_ev": 1.991, "hole_barrier_ev": 3.576, "r2scan_gap_at_one_k_point_ev": 1.114}, "mean_of_all_stacks": {"electron_barrier_ev": 2.022, "hole_barrier_ev": 3.543, "percent_with_a_gap": 90.0}, "partly_crystallised": false, "strongest_bragg_peak_of_the_cations": 0.238, "mean_atom_of_the_channel_faces": {"bonds_to_insulator_anions": 2.062, "bonds_to_insulator_cations": 0.0, "bonds_along_the_face": 0.0, "share_with_under_four_bonds": 0.0}, "largest_force_left_ev_angstrom": 0.023, "quench_ps": 13.8, "structure_from_learned_potential": {"lattice_angstrom": [[10.99, 0.0, 0.0], [0.0, 10.99, 0.0], [0.0, 0.0, 30.111]], "sites_fractional": [["Si", 0.0273, 0.0369, 0.4593], ["Si", 0.235, 0.2337, 0.4536], ["Si", 0.0256, 0.5278, 0.4544], ["Si", 0.2459, 0.7214, 0.4607], ["Si", 0.5395, 0.0342, 0.4663], ["Si", 0.7492, 0.2373, 0.4591], ["Si", 0.5259, 0.5206, 0.4559], ["Si", 0.738, 0.7163, 0.4551], ["Ge", 0.1238, 0.3744, 0.4106], ["Si", 0.3879, 0.1251, 0.4155], ["Ge", 0.1326, 0.877, 0.4186], ["Si", 0.383, 0.6264, 0.4111], ["Ge", 0.6295, 0.3702, 0.4133], ["Si", 0.8827, 0.1297, 0.4113], ["Ge", 0.6285, 0.8776, 0.4177], ["Si", 0.8805, 0.6246, 0.4078], ["Si", 0.999, 0.2525, 0.3642], ["Ge", 0.2566, 0.0002, 0.3682], ["Si", 0.0054, 0.7572, 0.3666], ["Ge", 0.2544, 0.5019, 0.3651], ["Si", 0.5007, 0.2507, 0.3664], ["Ge", 0.7536, 0.9999, 0.367], ["Si", 0.5033, 0.7563, 0.3668], ["Ge", 0.7518, 0.4976, 0.3645], ["Si", 0.1236, 0.1264, 0.3194], ["Si", 0.3764, 0.3736, 0.3194], ["Si", 0.1236, 0.6264, 0.3194], ["Si", 0.3764, 0.8736, 0.3194], ["Si", 0.6236, 0.1264, 0.3194], ["Si", 0.8764, 0.3736, 0.3194], ["Si", 0.6236, 0.6264, 0.3194], ["Si", 0.8764, 0.8736, 0.3194], ["Si", 0.9986, 0.0014, 0.2747], ["Si", 0.2514, 0.2486, 0.2747], ["Si", 0.9986, 0.5014, 0.2747], ["Si", 0.2514, 0.7486, 0.2747], ["Si", 0.4986, 0.0014, 0.2747], ["Si", 0.7514, 0.2486, 0.2747], ["Si", 0.4986, 0.5014, 0.2747], ["Si", 0.7514, 0.7486, 0.2747], ["Ge", 0.1236, 0.3736, 0.2291], ["Si", 0.3764, 0.1264, 0.2291], ["Ge", 0.1236, 0.8736, 0.2291], ["Si", 0.3764, 0.6264, 0.2291], ["Ge", 0.6236, 0.3736, 0.2291], ["Si", 0.8764, 0.1264, 0.2291], ["Ge", 0.6236, 0.8736, 0.2291], ["Si", 0.8764, 0.6264, 0.2291], ["Si", 0.9986, 0.2486, 0.1825], ["Ge", 0.2514, 0.0014, 0.1825], ["Si", 0.9986, 0.7486, 0.1825], ["Ge", 0.2514, 0.5014, 0.1825], ["Si", 0.4986, 0.2486, 0.1825], ["Ge", 0.7514, 0.0014, 0.1825], ["Si", 0.4986, 0.7486, 0.1825], ["Ge", 0.7514, 0.5014, 0.1825], ["Si", 0.1236, 0.1264, 0.1369], ["Si", 0.3764, 0.3736, 0.1369], ["Si", 0.1236, 0.6264, 0.1369], ["Si", 0.3764, 0.8736, 0.1369], ["Si", 0.6236, 0.1264, 0.1369], ["Si", 0.8764, 0.3736, 0.1369], ["Si", 0.6236, 0.6264, 0.1369], ["Si", 0.8764, 0.8736, 0.1369], ["Si", 0.9958, 0.004, 0.0962], ["Si", 0.2457, 0.251, 0.0897], ["Si", 0.9961, 0.5033, 0.0904], ["Si", 0.2468, 0.7505, 0.0924], ["Si", 0.4915, 0.0065, 0.0889], ["Si", 0.7464, 0.2512, 0.092], ["Si", 0.4972, 0.5047, 0.0931], ["Si", 0.7438, 0.7549, 0.0914], ["Ge", 0.1093, 0.3692, 0.0423], ["Si", 0.3677, 0.131, 0.0404], ["Ge", 0.1083, 0.8765, 0.0507], ["Si", 0.3887, 0.6441, 0.0494], ["Ge", 0.6218, 0.3771, 0.0466], ["Si", 0.8773, 0.1261, 0.0511], ["Ge", 0.6101, 0.8737, 0.0426], ["Si", 0.8716, 0.6343, 0.0469], ["Si", 0.9915, 0.2225, 0.9971], ["Ge", 0.2072, 0.0139, 0.9991], ["Si", 0.9717, 0.7757, 0.0018], ["Ge", 0.2708, 0.4953, 0.0092], ["Si", 0.479, 0.2818, 0.9997], ["Ge", 0.7699, 0.9881, 0.0025], ["Si", 0.5363, 0.7392, 0.9846], ["Ge", 0.7332, 0.5258, 0.9991], ["O", 0.6121, 0.1548, 0.8764], ["O", 0.2281, 0.6749, 0.7304], ["O", 0.0207, 0.7555, 0.6687], ["O", 1.0, 0.336, 0.7502], ["O", 0.6929, 0.5465, 0.7786], ["O", 0.0702, 0.0095, 0.6027], ["Hf", 0.8559, 0.0346, 0.6976], ["O", 0.5586, 0.9327, 0.6349], ["O", 0.6049, 0.725, 0.7387], ["O", 0.1771, 0.4174, 0.8642], ["Hf", 0.4017, 0.7467, 0.7538], ["O", 0.7884, 0.8521, 0.691], ["O", 0.22, 0.6613, 0.6116], ["O", 0.8217, 0.3066, 0.4979], ["O", 0.0522, 0.999, 0.8436], ["O", 0.8938, 0.0885, 0.7686], ["O", 0.5536, 0.7228, 0.5629], ["O", 0.1908, 0.1389, 0.8895], ["O", 0.0078, 0.541, 0.5857], ["Hf", 0.9106, 0.3741, 0.552], ["O", 0.3093, 0.4118, 0.6518], ["O", 0.8362, 0.5365, 0.7008], ["O", 0.9615, 0.0043, 0.5056], ["O", 0.867, 0.1907, 0.5693], ["Hf", 0.3081, 0.4284, 0.9064], ["O", 0.6025, 0.8687, 0.8639], ["O", 0.3359, 0.8203, 0.882], ["Hf", 0.9972, 0.6741, 0.8393], ["O", 0.2294, 0.5467, 0.9541], ["Hf", 0.1197, 0.8278, 0.7296], ["O", 0.6877, 0.04, 0.7215], ["Hf", 0.4757, 0.3527, 0.6263], ["O", 0.882, 0.3647, 0.6249], ["O", 0.5647, 0.2397, 0.9574], ["Hf", 0.3079, 0.0013, 0.8896], ["O", 0.4361, 0.065, 0.9268], ["O", 0.4353, 0.5719, 0.7266], ["O", 0.0983, 0.215, 0.8127], ["O", 0.0491, 0.563, 0.7927], ["O", 0.4111, 0.7304, 0.9551], ["Hf", 0.9013, 0.0032, 0.5667], ["O", 0.7825, 0.2375, 0.6926], ["O", 0.2279, 0.9245, 0.9489], ["O", 0.3482, 0.8549, 0.5939], ["O", 0.4112, 0.0351, 0.8342], ["O", 0.1355, 0.1355, 0.4729], ["Hf", 0.3727, 0.9648, 0.6501], ["O", 0.1017, 0.3116, 0.5845], ["Hf", 0.6613, 0.7068, 0.8058], ["Hf", 0.2687, 0.5036, 0.7099], ["Hf", 0.3747, 0.0487, 0.7669], ["O", 0.2767, 0.4991, 0.5525], ["O", 0.0269, 0.9841, 0.7162], ["Hf", 0.6204, 0.5397, 0.7187], ["O", 0.4821, 0.7026, 0.8154], ["O", 0.6217, 0.787, 0.9412], ["Si", 0.0723, 0.1394, 0.8586], ["O", 0.0003, 0.8048, 0.7835], ["Hf", 0.0616, 0.1598, 0.7474], ["O", 0.7501, 0.0402, 0.9452], ["Hf", 0.3677, 0.675, 0.5686], ["Hf", 0.5998, 0.8868, 0.7042], ["Hf", 0.1622, 0.4774, 0.6079], ["Hf", 0.5904, 0.1956, 0.7123], ["O", 0.6625, 0.6185, 0.8707], ["O", 0.3725, 0.3775, 0.9802], ["O", 0.5101, 0.9138, 0.7685], ["Hf", 0.843, 0.6944, 0.6654], ["O", 0.8854, 0.2584, 0.9625], ["Si", 0.3632, 0.3942, 0.5292], ["O", 0.2872, 0.3125, 0.4953], ["Hf", 0.1267, 0.8206, 0.6178], ["Hf", 0.755, 0.2307, 0.624], ["Hf", 0.1171, 0.4041, 0.803], ["O", 0.63, 0.6199, 0.4702], ["Hf", 0.1293, 0.167, 0.6244], ["O", 0.9515, 0.1993, 0.8792], ["O", 0.8291, 0.0549, 0.6338], ["O", 0.6467, 0.1365, 0.4763], ["O", 0.2688, 0.8869, 0.7646], ["O", 0.6496, 0.3913, 0.6086], ["O", 0.8178, 0.7431, 0.4993], ["O", 0.4016, 0.5651, 0.8879], ["O", 0.2978, 0.1264, 0.6328], ["O", 0.1298, 0.6294, 0.467], ["O", 0.8884, 0.5493, 0.8647], ["O", 0.8016, 0.698, 0.6015], ["Hf", 0.4901, 0.7199, 0.8878], ["O", 0.4277, 0.8223, 0.6932], ["O", 0.2101, 0.8974, 0.6705], ["O", 0.3093, 0.733, 0.5095], ["O", 0.0954, 0.4759, 0.6744], ["O", 0.7845, 0.5493, 0.9441], ["O", 0.4554, 0.0623, 0.7032], ["O", 0.5402, 0.1571, 0.7768], ["O", 0.9766, 0.5, 0.5046], ["O", 0.7355, 0.941, 0.5596], ["O", 0.1331, 0.6945, 0.878], ["O", 0.4685, 0.5394, 0.6031], ["Si", 0.5035, 0.1888, 0.9105], ["O", 0.6568, 0.6285, 0.6597], ["Hf", 0.6068, 0.0198, 0.8217], ["O", 0.4976, 0.9831, 0.5148], ["Hf", 0.7922, 0.2067, 0.9058], ["O", 0.2358, 0.1372, 0.7436], ["O", 0.866, 0.8625, 0.9772], ["O", 0.575, 0.194, 0.6422], ["O", 0.4123, 0.2882, 0.892], ["O", 0.0312, 0.2041, 0.6795], ["Hf", 0.5684, 0.9024, 0.5685], ["Hf", 0.899, 0.946, 0.8112], ["Hf", 0.9386, 0.3875, 0.6896], ["O", 0.8684, 0.804, 0.8636], ["O", 0.4158, 0.3066, 0.5672], ["O", 0.5523, 0.374, 0.6997], ["O", 0.7371, 0.373, 0.8895], ["O", 0.5903, 0.606, 0.9963], ["O", 0.784, 0.5118, 0.553], ["O", 0.7817, 0.0276, 0.8586], ["Hf", 0.908, 0.6591, 0.547], ["O", 0.2531, 0.4046, 0.7616], ["O", 0.0954, 0.1258, 0.9812], ["Si", 0.7649, 0.5182, 0.8913], ["O", 0.0667, 0.728, 0.9661], ["Hf", 0.2223, 0.731, 0.9318], ["Hf", 0.7506, 0.884, 0.9053], ["Hf", 0.6497, 0.5756, 0.5944], ["O", 0.4689, 0.474, 0.5041], ["O", 0.9929, 0.8124, 0.5712], ["O", 0.732, 0.8811, 0.7917]]}, "structure_after_r2scan": {"lattice_angstrom": [[10.99, 0.0, 0.0], [0.0, 10.99, 0.0], [0.0, 0.0, 30.111]], "sites_fractional": [["Si", 0.0285, 0.0358, 0.4579], ["Si", 0.2375, 0.2318, 0.4522], ["Si", 0.0247, 0.5249, 0.4522], ["Si", 0.2455, 0.717, 0.4601], ["Si", 0.5422, 0.0308, 0.4643], ["Si", 0.749, 0.235, 0.4558], ["Si", 0.5258, 0.5203, 0.4544], ["Si", 0.7411, 0.7132, 0.4538], ["Ge", 0.1248, 0.3722, 0.4099], ["Si", 0.3898, 0.1233, 0.4151], ["Ge", 0.1328, 0.8743, 0.4191], ["Si", 0.3828, 0.6257, 0.4106], ["Ge", 0.6279, 0.3695, 0.4124], ["Si", 0.8843, 0.1276, 0.4102], ["Ge", 0.6311, 0.875, 0.4172], ["Si", 0.8813, 0.623, 0.4065], ["Si", 0.9991, 0.2515, 0.3634], ["Ge", 0.2561, 0.9999, 0.3678], ["Si", 0.0056, 0.7564, 0.366], ["Ge", 0.2542, 0.502, 0.3645], ["Si", 0.5, 0.2497, 0.3655], ["Ge", 0.7539, 0.9997, 0.3661], ["Si", 0.5033, 0.7554, 0.3663], ["Ge", 0.751, 0.4973, 0.3637], ["Si", 0.1236, 0.1264, 0.3194], ["Si", 0.3764, 0.3736, 0.3194], ["Si", 0.1236, 0.6264, 0.3194], ["Si", 0.3764, 0.8736, 0.3194], ["Si", 0.6236, 0.1264, 0.3194], ["Si", 0.8764, 0.3736, 0.3194], ["Si", 0.6236, 0.6264, 0.3194], ["Si", 0.8764, 0.8736, 0.3194], ["Si", 0.9986, 0.0014, 0.2747], ["Si", 0.2514, 0.2486, 0.2747], ["Si", 0.9986, 0.5014, 0.2747], ["Si", 0.2514, 0.7486, 0.2747], ["Si", 0.4986, 0.0014, 0.2747], ["Si", 0.7514, 0.2486, 0.2747], ["Si", 0.4986, 0.5014, 0.2747], ["Si", 0.7514, 0.7486, 0.2747], ["Ge", 0.1236, 0.3736, 0.2291], ["Si", 0.3764, 0.1264, 0.2291], ["Ge", 0.1236, 0.8736, 0.2291], ["Si", 0.3764, 0.6264, 0.2291], ["Ge", 0.6236, 0.3736, 0.2291], ["Si", 0.8764, 0.1264, 0.2291], ["Ge", 0.6236, 0.8736, 0.2291], ["Si", 0.8764, 0.6264, 0.2291], ["Si", 0.9986, 0.2486, 0.1825], ["Ge", 0.2514, 0.0014, 0.1825], ["Si", 0.9986, 0.7486, 0.1825], ["Ge", 0.2514, 0.5014, 0.1825], ["Si", 0.4986, 0.2486, 0.1825], ["Ge", 0.7514, 0.0014, 0.1825], ["Si", 0.4986, 0.7486, 0.1825], ["Ge", 0.7514, 0.5014, 0.1825], ["Si", 0.1236, 0.1264, 0.1369], ["Si", 0.3764, 0.3736, 0.1369], ["Si", 0.1236, 0.6264, 0.1369], ["Si", 0.3764, 0.8736, 0.1369], ["Si", 0.6236, 0.1264, 0.1369], ["Si", 0.8764, 0.3736, 0.1369], ["Si", 0.6236, 0.6264, 0.1369], ["Si", 0.8764, 0.8736, 0.1369], ["Si", 0.9978, 0.0019, 0.0961], ["Si", 0.2459, 0.25, 0.0894], ["Si", 0.9975, 0.5014, 0.0904], ["Si", 0.2489, 0.7484, 0.0922], ["Si", 0.494, 0.0031, 0.0886], ["Si", 0.7481, 0.2491, 0.0921], ["Si", 0.4993, 0.5036, 0.0927], ["Si", 0.7453, 0.7537, 0.0912], ["Ge", 0.1108, 0.3689, 0.041], ["Si", 0.3697, 0.1286, 0.0404], ["Ge", 0.1107, 0.8742, 0.0499], ["Si", 0.3901, 0.642, 0.0478], ["Ge", 0.6252, 0.3753, 0.0459], ["Si", 0.8793, 0.1241, 0.051], ["Ge", 0.6132, 0.871, 0.0411], ["Si", 0.8726, 0.6316, 0.0466], ["Si", 0.9943, 0.2189, 0.9976], ["Ge", 0.2083, 0.0136, 0.9994], ["Si", 0.9735, 0.7721, 0.0017], ["Ge", 0.2737, 0.4919, 0.0085], ["Si", 0.4815, 0.2789, 0.9997], ["Ge", 0.774, 0.9848, 0.0028], ["Si", 0.5328, 0.7306, 0.9867], ["Ge", 0.7354, 0.5241, 0.9987], ["O", 0.6153, 0.1492, 0.8764], ["O", 0.2319, 0.6696, 0.7285], ["O", 0.0261, 0.7495, 0.6686], ["O", 0.0051, 0.3321, 0.7505], ["O", 0.6967, 0.5413, 0.7786], ["O", 0.0737, 0.0072, 0.6018], ["Hf", 0.8611, 0.0314, 0.6972], ["O", 0.5585, 0.9271, 0.6327], ["O", 0.6083, 0.7191, 0.739], ["O", 0.1871, 0.4165, 0.8632], ["Hf", 0.4051, 0.7397, 0.7538], ["O", 0.793, 0.8479, 0.6896], ["O", 0.2182, 0.6494, 0.6115], ["O", 0.8213, 0.3066, 0.4942], ["O", 0.0569, 0.9978, 0.8393], ["O", 0.8926, 0.0833, 0.7683], ["O", 0.5525, 0.7206, 0.5637], ["O", 0.1945, 0.1308, 0.8891], ["O", 0.0098, 0.5268, 0.5812], ["Hf", 0.9021, 0.3743, 0.5494], ["O", 0.3128, 0.4043, 0.6513], ["O", 0.8389, 0.5301, 0.7002], ["O", 0.9642, 0.0058, 0.505], ["O", 0.8556, 0.1893, 0.5664], ["Hf", 0.3158, 0.4245, 0.9064], ["O", 0.6076, 0.8597, 0.8631], ["O", 0.3401, 0.8148, 0.8819], ["Hf", 0.0019, 0.6699, 0.8394], ["O", 0.2335, 0.5434, 0.9528], ["Hf", 0.1222, 0.8213, 0.7294], ["O", 0.6903, 0.0356, 0.7184], ["Hf", 0.4781, 0.3465, 0.6257], ["O", 0.8875, 0.3584, 0.6246], ["O", 0.5671, 0.2373, 0.957], ["Hf", 0.3126, 0.9943, 0.8906], ["O", 0.4417, 0.0587, 0.9269], ["O", 0.4392, 0.5663, 0.7255], ["O", 0.1009, 0.2159, 0.814], ["O", 0.0573, 0.5617, 0.7921], ["O", 0.4113, 0.7264, 0.9541], ["Hf", 0.9063, 0.0063, 0.5662], ["O", 0.7859, 0.2344, 0.6926], ["O", 0.2309, 0.9217, 0.9492], ["O", 0.3309, 0.8465, 0.5952], ["O", 0.415, 0.0279, 0.8344], ["O", 0.1371, 0.1339, 0.4708], ["Hf", 0.3761, 0.9579, 0.6503], ["O", 0.1127, 0.2961, 0.5874], ["Hf", 0.6644, 0.7002, 0.8066], ["Hf", 0.2729, 0.499, 0.7087], ["Hf", 0.3773, 0.0413, 0.7675], ["O", 0.2791, 0.4907, 0.5526], ["O", 0.0287, 0.9771, 0.7178], ["Hf", 0.6248, 0.5348, 0.7188], ["O", 0.4856, 0.6963, 0.815], ["O", 0.6213, 0.7829, 0.9417], ["Si", 0.0761, 0.1347, 0.8585], ["O", 0.0023, 0.799, 0.7835], ["Hf", 0.0625, 0.1541, 0.75], ["O", 0.7517, 0.0354, 0.9449], ["Hf", 0.3656, 0.6672, 0.5686], ["Hf", 0.6047, 0.8795, 0.7045], ["Hf", 0.1607, 0.4664, 0.6077], ["Hf", 0.5919, 0.19, 0.7126], ["O", 0.6688, 0.6131, 0.8711], ["O", 0.376, 0.3743, 0.9792], ["O", 0.5133, 0.9076, 0.7676], ["Hf", 0.8501, 0.6895, 0.6657], ["O", 0.8902, 0.2549, 0.9618], ["Si", 0.3672, 0.3896, 0.5282], ["O", 0.2896, 0.3082, 0.4945], ["Hf", 0.1368, 0.8168, 0.6167], ["Hf", 0.7573, 0.2287, 0.6242], ["Hf", 0.1238, 0.4026, 0.8025], ["O", 0.6311, 0.6187, 0.4684], ["Hf", 0.1367, 0.1579, 0.6279], ["O", 0.9541, 0.19, 0.8792], ["O", 0.8373, 0.0546, 0.633], ["O", 0.648, 0.1341, 0.4739], ["O", 0.273, 0.8798, 0.7638], ["O", 0.6532, 0.3897, 0.6096], ["O", 0.8203, 0.7381, 0.4985], ["O", 0.4146, 0.5554, 0.8874], ["O", 0.3073, 0.1214, 0.6322], ["O", 0.129, 0.6252, 0.466], ["O", 0.8932, 0.5435, 0.8637], ["O", 0.81, 0.6897, 0.6021], ["Hf", 0.4943, 0.7147, 0.8892], ["O", 0.433, 0.8156, 0.6928], ["O", 0.2116, 0.8972, 0.6713], ["O", 0.3072, 0.7262, 0.5095], ["O", 0.0964, 0.4671, 0.6736], ["O", 0.7944, 0.5425, 0.944], ["O", 0.456, 0.0575, 0.7034], ["O", 0.5462, 0.1487, 0.7767], ["O", 0.9718, 0.4964, 0.5019], ["O", 0.7467, 0.9279, 0.5598], ["O", 0.1383, 0.6928, 0.8775], ["O", 0.4703, 0.5347, 0.6033], ["Si", 0.5072, 0.1835, 0.9106], ["O", 0.6602, 0.627, 0.6601], ["Hf", 0.6091, 0.0138, 0.8226], ["O", 0.5057, 0.9784, 0.5136], ["Hf", 0.7962, 0.2014, 0.9067], ["O", 0.2366, 0.1287, 0.7445], ["O", 0.8685, 0.8588, 0.976], ["O", 0.5779, 0.1896, 0.642], ["O", 0.4141, 0.2802, 0.8912], ["O", 0.0305, 0.1938, 0.6817], ["Hf", 0.5786, 0.8986, 0.5669], ["Hf", 0.8997, 0.9393, 0.8111], ["Hf", 0.9397, 0.3794, 0.6902], ["O", 0.8716, 0.7991, 0.8633], ["O", 0.4271, 0.3031, 0.5652], ["O", 0.5569, 0.3689, 0.6997], ["O", 0.742, 0.3673, 0.8888], ["O", 0.5903, 0.5944, 0.9902], ["O", 0.7804, 0.5105, 0.5518], ["O", 0.7836, 0.0198, 0.8585], ["Hf", 0.9128, 0.6569, 0.5463], ["O", 0.2581, 0.4008, 0.7604], ["O", 0.0972, 0.1232, 0.9794], ["Si", 0.771, 0.5124, 0.8914], ["O", 0.0662, 0.7234, 0.965], ["Hf", 0.2234, 0.7276, 0.9325], ["Hf", 0.7531, 0.8767, 0.9067], ["Hf", 0.6507, 0.5738, 0.5954], ["O", 0.4686, 0.4733, 0.5025], ["O", 0.0037, 0.8042, 0.57], ["O", 0.7342, 0.8754, 0.7901]]}, "definitions": "The barrier for holes is the channel's valence edge less the insulator's, and that for electrons is the insulator's conduction edge less the channel's. By our own rule, the glass's valence edge passes over one filled level for every 20 anions, which in oxides usually puts it 0.2 to 0.7 eV under the highest, and with nitrogen can put it further. Its conduction edge passes over up to as many empty levels that are spread over fewer than ten atoms.", "run_times": ["r²SCAN and HSE06 on the channel's crystal in our DFT code (8 atoms): 120 s on 16 vCPUs (Intel Xeon).", "melt, quench and vibrations of the glass with PET-MAD, 6 runs (99 atoms): 1,576 to 2,757 s each on 4 vCPUs (AMD EPYC).", "r²SCAN relaxation of the glass in our DFT code, 6 runs (99 atoms): 158 to 299 s each on 16 vCPUs (AMD EPYC, Intel Xeon).", "levels of the glass in our DFT code, once with HSE06 and twice with dielectric-dependent PBE0, 6 runs (99 atoms): 419 to 753 s each on 16 vCPUs (AMD EPYC, Intel Xeon).", "melt and quench of the insulator on the channel with PET-MAD, 10 runs (218 atoms): 478 to 1,137 s each on 16 vCPUs (AMD EPYC, Intel Xeon).", "r²SCAN relaxation of the stack in our DFT code, 10 runs (218 atoms): 146 to 485 s each on 16 vCPUs (AMD EPYC, Intel Xeon)."]}